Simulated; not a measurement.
{"formula": "TiTaMoMn", "space_group": "P4mm", "property": "magnetic ground state among collinear orders", "method": {"name": "r²SCAN", "program": "dft", "known_error": "On metals of V to Ni other than oxides and halides in our tests, it told rightly whether a magnet has a net moment or is an antiferromagnet in 82 of 96, made strong magnets' net moments 14% too large on average, and gave moments to 13 of 22 that have no magnetic order. Its competing phases and elements may have used any of our builds. Put on one zero, their energies agreed within 0.13 meV per atom in nine of ten, but about one magnetic run in fifty ended in another state."}, "notes": ["The moments are spins alone, and a site's is that within a sphere whose radius is about 0.4 of its atom's shortest bond.", "The values with spin–orbit coupling rest on a further run, with no atom moved and the spins started along c. All the others leave it out.", "Plain r²SCAN's moments in the antiferromagnetic metals that we tested were about right where the measured ones are large, but 1 to 2 μB too high where those are about 2 μB or less. Plain r²SCAN also gives moments, small or large, to many metals that have no magnetic order."], "caution": "Some of these results are doubtful; see the notes after them.", "structure": {"cell": {"a": 3.184, "c": 6.241}, "sites": [["Ti", "1a", 0, 0, 0], ["Ta", "1a", 0, 0, 0.5089], ["Mo", "1b", 0.5, 0.5, 0.7577], ["Mn", "1b", 0.5, 0.5, 0.2569]], "relaxed_in": "r²SCAN", "starting_structure": "a calculated one from the Alexandria database"}, "values": {"magnetic_order": "antiferromagnetic", "kind_of_order_is_decided_in_this_method": true, "net_moment_μB_per_formula_unit": 0.0, "site_moments_μB": {"Ti": [0.53, -0.53], "Ta": [0.36, -0.36], "Mo": [0.06, -0.06], "Mn": [3.06, -3.06]}, "with_spin_orbit": {"sizes_of_spin_moments_μB": {"Ti": 0.52, "Ta": 0.35, "Mn": 3.09}}, "without_it_on_the_same_k_points": {"sizes_of_spin_moments_μB": {"Ti": 0.52, "Ta": 0.36, "Mn": 3.09}}, "list_of_orders": [{"order": "the ground state's order (spins opposed in none of the Mn–Mn pairs at 3.18 Å and all at 6.24 Å)", "energy_meV_per_magnetic_atom": -42}, {"order": "parallel spins", "energy_meV_per_magnetic_atom": 0}, {"order": "spins opposed in half of the Mn–Mn pairs at 3.18 Å and all at 6.24 Å", "energy_meV_per_magnetic_atom": 82}, {"order": "spins opposed in all of the Mn–Mn pairs at 3.18 Å and all at 6.24 Å", "energy_meV_per_magnetic_atom": 213}]}, "ground_state": {"method": "r²SCAN", "program": "dft", "energy_above_hull_meV_per_atom": 76}, "notes_on_the_results": {"notes": ["By their coarse meshes of k-points, the list's energies can be several meV off.", "Spins are parallel out to 4.50 Å, and opposed in all of the Mn–Mn pairs at 6.24 Å and in none at 6.37 Å. The spins form alternating (001) layers, 6.2 Å apart.", "This is the lowest state found from 17 collinear starts. The list's distances and energies, per Mn, are from rougher runs with fewer k-points, on one structure close to the final one. With the two compared states relaxed and with the full k-points, this state lies 46 meV per Mn below parallel spins. The list leaves out further states, from +225 up."]}}